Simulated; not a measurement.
{"formula": "SmCuSi", "space_group": "P6_3/mmc", "property": "electric field gradients and quadrupole couplings", "method": {"name": "r²SCAN", "program": "our DFT code", "known_error": "In our tests on 74 crystals, 83 quadrupole couplings of various elements lay typically 10% from the measured ones, and within 25% four times in five, though small ones can be far off."}, "notes": ["The gradients are for atoms at rest. Vzz is the tensor's principal value of largest size. A coupling is the size of eQVzz/h, for the isotope's tabulated quadrupole moment Q (Stone, IAEA, INDC(NDS)-0833, 2021).", "In our tests on five metals of lanthanides with 4f in the core, each relaxed in both codes, our DFT code's and VASP's gradients at atoms other than the lanthanide and Pt differed by up to a quarter, and small ones and their asymmetries by more.", "Any hyperfine field from the 4f moments of Sm is left out.", "The remaining notes are on the crystal's structure and ground state.", "Sm is calculated as trivalent, with its 4f electrons held in the core, so their moment and levels are left out. Its PAW file is pslibrary's, regenerated with an added f projector that was set by agreement with VASP."], "caution": "Some of these results are doubtful; see the notes after them.", "structure": {"cell": {"a": 4.138, "c": 7.915}, "sites": [["Sm", "2a", 0, 0, 0], ["Cu", "2c", "1/3", "2/3", 0.25], ["Si", "2d", "1/3", "2/3", 0.75]], "relaxed_in": "r²SCAN", "starting_structure": "a measured one from the Crystallography Open Database"}, "values": {"sites": {"Sm": {"Vzz_1e21_V_per_m2": null}, "Cu": {"Vzz_1e21_V_per_m2": 7.93, "asymmetry": 0.0, "Vzz_axis": "along c", "isotope": "63Cu", "quadrupole_coupling_size_MHz": 42.2, "highest_NQR_line_MHz": 21.1}, "Si": {"Vzz_1e21_V_per_m2": -0.09, "asymmetry": 0.0}}}, "ground_state": {"method": "r²SCAN", "program": "our DFT code", "energy_above_hull_meV_per_atom": 0, "magnetic_order_without_4f_moments": "none"}, "notes_on_the_results": {"notes": ["In 10²¹ V/m², Vzz comes out as −3.47 (asymmetry 0.00) at Sm. That isn't given as a value, since the 4f electrons are frozen as a round shell, which leaves out their own gradient.", "By Löwdin's projections, Cu's d orbitals hold 9.69 electrons, and dxy + dx²−y² − (dxz + dyz)/2 − dz² is −0.06, with z along the axis of Vzz. These counts move charge from anions to cations, so they compare only between sites with like neighbours, and to about 0.03 electron. A positive imbalance makes Vzz more positive, but uneven p orbitals, which aren't counted, often outweigh it.", "At Si, a coarser mesh of k-points may change the gradient by up to a quarter, or by 0.04 × 10²¹ V/m² where it is small.", "The remaining notes are on the crystal's structure and ground state.", "Learned potentials relaxed some other structures of this formula and put them higher, and DFT didn't calculate them, so one may still be lower."]}, "run_times": {"this_property": ["Our DFT code, r²SCAN single point with electric field gradients (6 atoms, 4,400 k-points): 11 s on 16 vCPUs (AMD EPYC).", "Our DFT code, r²SCAN single point with electric field gradients (6 atoms, 1,800 k-points): 22 s on 4 vCPUs (AMD EPYC).", "Our DFT code, r²SCAN single point (6 atoms, 1,008 k-points): 13 s on 4 vCPUs (AMD EPYC).", "Together these used 5.3 vCPU-minutes."]}}